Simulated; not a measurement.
{"step": "SiCl2I* → SiCl2* + I*", "face": "ZrSi₂(021)", "about": "Part of a network of reactions for the thermal atomic layer deposition of ZrSi2 on itself. The slab was cut from the crystal at rev-vdW-DF2's lattice (a = 3.698, b = 14.789, c = 3.674 Å), and is 8.9 Å thick, with its lowest 56% of atoms held and Si outermost. In rev-vdW-DF2 it had the lowest surface energy, by only 2.8%, of 36 endings of 9 low-index faces that aren't polar, each in its smallest cell, at chemical potentials midway between those of the film's equilibria with its two neighbouring solids. In rev-vdW-DF2's tests of this slab with Cl, CO and an adatom, a finer k-mesh than the energies' moved an energy of adsorption by up to 0.02 eV (1.3%), a wider cell (where the site was the same) by 0.03 eV (2.3%), and more held layers by 0.10 eV (7.1%), where the percentages are of those energies' mean size. By rev-vdW-DF2's static energies this ending would take up more Si even at the film's Si-poor limit, so a lone fragment here binds to a face that would probably be partly covered.", "method": "Plane-wave PAW DFT in our DFT code. rev-vdW-DF2 made the structures and vibrations, from starts that learned potentials proposed, and r²SCAN+rVV10, optB88-vdW and RPBE are single points on those structures. optB88-vdW is close kin to rev-vdW-DF2, so their agreement shows little, and RPBE has no dispersion, so it binds large fragments too weakly. A star marks what is adsorbed. Each fragment is alone in its cell on a clean face, where a film that grows is crowded and rough. Energies are electronic, with no zero-point energy unless they say so. The slab is Zr18Si36, with its lowest 30 atoms held, in a cell of 0.92 nm² by 25 Å, with a dipole correction. Its k-mesh is 2×2 shifted for structures and 3×3 for energies, which are extrapolated from a Gaussian smearing of 0.2 eV. Each energy had a search for lower electronic states. rev-vdW-DF2's also tested for a magnet, and the other methods have spin only where it found one. Wavenumbers are with the slab held still, so by the reduced mass the stretch of a bond to one of its atoms is too low, by up to about half where that atom is much the lighter. Reactants and products are each at their lowest found, and apart, from runs that aren't among those timed here. Atoms count as bonded within 1.22 times the sum of their covalent radii plus 0.1 Å, and hollows of different stacking aren't told apart.", "search": "The learned potential PET-MAD began 18 scans and 40 guesses with the bonds half made, and refined the lowest, which it also tried at 24 other places. Another learned potential climbed from 32 copies of the lowest tops. DFT tried 3 of the lowest paths, and a lower one may exist. Moves between sites and conformers are taken to be faster than the step. One calculator jumped between all these structures, which is the likely cause of any warning on its trajectory's energy.", "known_errors": ["Against 15 barriers of small molecules on Ru, Rh, Ir and NiAl, derived from measurements (three are those of functionals that match molecular beams, one of them RPBE), the mean absolute error was 0.41 eV (46% of the mean size) in rev-vdW-DF2, 0.50 (55%) in r²SCAN+rVV10, 0.35 (39%) in optB88-vdW and 0.16 (18%) in RPBE. On average rev-vdW-DF2 put the 7 from the gas 0.56 eV (77%) too low, the 5 splittings on the surface 0.29 eV (31%) too low and the 3 recombinations 0.28 eV (22%) too high. In rev-vdW-DF2, 29 differences between them of over 0.2 eV (0.87 on average) were 58% off, and 86% had the right sign. So rev-vdW-DF2 missed our pass mark (0.2 eV and 25%, with differences under 50% off and 85% right in sign). RPBE met it. Trends between faces are barely tested. No measured case had a halogen, a precursor or a large ligand, or was on Mo or a silicide.", "A random 162 steps were searched again on PET-MAD alone, about three times as hard and from another seed. In rev-vdW-DF2 its top was over 0.1 eV lower (about 14% of a typical barrier) in 24, and that much higher in 11. Only 10 of the lower ones were converged saddles that lead to the products, and those were at most 0.5 eV lower.", "As a test of the program alone, VASP made r²SCAN+rVV10 single points on the same structures for 1099 steps of smaller fragments without spin. Its barriers differed from our DFT code's by a mean 0.004 eV (0.6% of their mean size), and by at most 0.03."], "outcome": "The top is a saddle that was converged on DFT's forces, with a negative curvature along its mode. DFT relaxations from its two sides gave the structures before and after it. Those could stop at 0.05 eV/Å, so either may be a shelf and no true minimum.", "top_above_the_reactants_eV": {"rev-vdW-DF2": 0.05, "r²SCAN+rVV10": 0.15, "optB88-vdW": 0.1, "RPBE": 0.2, "range": "0.15 eV, 120% of their mean size (0.10 eV without RPBE)"}, "reaction_energy_eV": {"rev-vdW-DF2": -0.91, "r²SCAN+rVV10": -1.01, "optB88-vdW": -0.83, "RPBE": -0.93, "range": "0.18 eV, 20% of their mean size (0.18 eV without RPBE)", "signs": "agree"}, "rates": {"about": "By transition-state theory, at kT/h over the highest in free energy of the top and the two sides, with no tunnelling, diffusion or count of equivalent paths. Where two fragments meet, a constant is per site, and is to be multiplied by both coverages. The adsorbate's atoms vibrate harmonically on a rigid slab, with imaginary modes and those under 50 cm⁻¹ raised to that, which understates the entropy of what is loosely bound.", "°C": [200, 300, 400], "forward": {"rev-vdW-DF2_zero_point_change_to_the_top_eV": -0.02, "rev-vdW-DF2_prefactor_over_the_top_at_300_°C_per_s": "2.2e+12", "log10_rate_constant_per_s": {"rev-vdW-DF2": [12.0, 12.1, 12.2], "r²SCAN+rVV10": [10.9, 11.2, 11.4], "optB88-vdW": [11.4, 11.6, 11.7], "RPBE": [10.4, 10.7, 11.0], "range": [1.6, 1.4, 1.2], "range_without_RPBE": [1.1, 0.9, 0.8]}}, "backward": {"rev-vdW-DF2_zero_point_change_to_the_top_eV": -0.01, "rev-vdW-DF2_prefactor_over_the_top_at_300_°C_per_s": "2.6e+12", "log10_rate_constant_per_s": {"rev-vdW-DF2": [2.3, 4.1, 5.4], "r²SCAN+rVV10": [0.2, 2.3, 3.8], "optB88-vdW": [2.6, 4.3, 5.5], "RPBE": [0.5, 2.6, 4.1], "range": [2.4, 2.0, 1.7], "range_without_RPBE": [2.4, 2.0, 1.7]}}}, "in_rev-vdW-DF2": {"apart": {"SiCl2I*": "Si to 1 Si; I to 1 Zr", "SiCl2*": "Si to 2 Si and 1 Zr", "I*": "I to 1 Si and 1 Zr"}, "along_the_path": {"before": {"eV_against_the_top_on_the_structures_mesh": -0.04, "parting_Si2–I4_Å": 2.78, "bonded": "Cl to 1 Zr; Si to 1 Si; I to 1 Si and 1 Zr"}, "top": {"eV_against_the_top_on_the_structures_mesh": 0.0, "parting_Si2–I4_Å": 3.17, "bonded": "Cl to 1 Zr; Si to 1 Si; I to 1 Si and 1 Zr"}, "after": {"eV_against_the_top_on_the_structures_mesh": -0.15, "parting_Si2–I4_Å": 3.81, "bonded": "Cl to 1 Zr; Si to 1 Si; I to 1 Si and 1 Zr"}}, "at_the_top": {"bonds_to_the_slab_Å": {"Cl1–Zr(s)": [2.9], "Si2–Si(s)": [2.3], "I4–Si(s)": [2.65], "I4–Zr(s)": [3.04]}, "own_bonds_Å": {"Cl1–Si2": 2.16, "Si2–Cl3": 2.08}, "bader_charge_e": -0.69, "bader_charges_e": {"Cl1": -0.74, "Si2": 1.13, "Cl3": -0.72, "I4": -0.37}, "work_function_eV": {"clean": 4.95, "with_it": 4.71}, "d_band_centre_of_the_bonded_atoms_when_clean_eV": 1.3, "largest_move_of_a_slab_atom_Å": 0.33, "wavenumbers_cm-1": "29i 38 56 62 82 96 105 117 171 226 403 507", "structure_Å": "Cl1 0.00 0.00 1.89; Si2 2.04 -0.60 1.53; Cl3 2.54 -1.73 3.20; I4 2.97 2.44 1.59; Zr(s) -0.33 0.15 -0.99; Si(s) 1.98 -1.44 -0.61; Zr(s) 1.74 3.22 -1.08; Si(s) 4.10 1.66 -0.68"}}, "run_times": ["a search for a fragment's poses with the learned potential PET-MAD (58 atoms): 258 s on 16 vCPUs (AMD EPYC).", "a search for a step's saddles with the learned potential PET-MAD (58 atoms): 427 s on 16 vCPUs (AMD EPYC).", "rev-vdW-DF2 search for a saddle and its ends in our DFT code, with the learned potential PET-MAD choosing the steps (58 atoms): 415 s on 16 vCPUs (AMD EPYC).", "rev-vdW-DF2 relaxation of a slab in our DFT code (54 atoms): 18 s on 16 vCPUs (AMD EPYC).", "rev-vdW-DF2 single point on a slab in our DFT code, with a search for lower electronic states, 3 runs (54 to 58 atoms): 11 to 243 s each on 16 vCPUs (AMD EPYC, Intel Xeon).", "r²SCAN+rVV10 single point on a slab in our DFT code, with a search for lower electronic states, 2 runs (54 to 58 atoms): 87 to 105 s each on 16 vCPUs (Intel Xeon).", "optB88-vdW single point on a slab in our DFT code, with a search for lower electronic states, 2 runs (54 to 58 atoms): 45 to 50 s each on 16 vCPUs (Intel Xeon).", "RPBE single point on a slab in our DFT code, with a search for lower electronic states, 2 runs (54 to 58 atoms): 16 to 17 s each on 16 vCPUs (AMD EPYC).", "searches for saddles and their ends with a learned potential, and not DFT (58 atoms): 19 s on one shared H100.", "rev-vdW-DF2 force constants of an adsorbate by finite differences in our DFT code (58 atoms): 309 s on 16 vCPUs (Intel Xeon)."]}